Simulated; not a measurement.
{"formula": "Zr2CoSn2", "space_group": "C2/m", "property": "electric field gradients and quadrupole couplings", "method": {"name": "r²SCAN", "program": "dft", "known_error": "In our tests on 74 crystals, none a known magnet or with a U, 83 quadrupole couplings lay typically 10% from the measured ones, but small ones can be far off, and in four salts with nearly degenerate d orbitals Fe's Mössbauer splittings were mostly 1.6 to 3 times too large."}, "notes": ["The gradients are for atoms at rest. Vzz is the tensor's principal value of largest size. A coupling is the size of eQVzz/h, for the isotope's tabulated quadrupole moment Q (Stone, IAEA, INDC(NDS)-0833, 2021). A site's number counts its element's sites in the structure's order.", "Spin–orbit coupling is left out, which can move the gradients at and beside Sn. In our tests it moved some heavy elements' by next to nothing, and Bi's in Bi₂Se₃ by over half.", "The gradients are those of the magnetic state, whose order, uneven filling of the orbitals or slight distortion can give a site a gradient or an asymmetry that the structure's symmetry forbids. Where it makes a site's atoms differ, the largest is given. An NQR line leaves out the hyperfine field of that order, which would split it.", "The remaining notes are on the crystal's structure and ground state.", "r²SCAN puts the magnetic metals Cr, Fe and Co too low in energy beside many of their compounds, so one that has been made can seem unstable, most of all where that element is among its competing phases.", "r²SCAN can give a metal moments that are too large, or that the real one lacks, and can choose the wrong order."], "caution": "Some of these results are doubtful; see the notes after them.", "structure": {"cell": {"a": 10.417, "b": 4.132, "c": 10.452, "beta": 116.37}, "sites": [["Zr", "4i", 0.0148, 0, 0.1733], ["Zr", "4i", 0.1825, 0, 0.6273], ["Co", "4i", 0.2846, 0, 0.1863], ["Sn", "4i", 0.3397, 0, 0.9507], ["Sn", "4i", 0.4567, 0, 0.6145]], "relaxed_in": "r²SCAN", "starting_structure": "a calculated one from the Alexandria database"}, "values": {"sites": {"Zr1": {"Vzz_1e21_V_per_m2": -5.87, "asymmetry": 0.16, "isotope": "91Zr", "quadrupole_coupling_size_MHz": 25.0, "highest_NQR_line_MHz": 7.45}, "Zr2": {"Vzz_1e21_V_per_m2": -1.33, "asymmetry": 0.99, "isotope": "91Zr", "quadrupole_coupling_size_MHz": 5.66, "highest_NQR_line_MHz": 1.5}, "Co": {"Vzz_1e21_V_per_m2": -4.29, "asymmetry": 0.64, "Vzz_axis": "along b", "isotope": "59Co", "quadrupole_coupling_size_MHz": 43.6, "highest_NQR_line_MHz": 8.94}, "Sn1": {"Vzz_1e21_V_per_m2": 20.5, "asymmetry": 0.06}, "Sn2": {"Vzz_1e21_V_per_m2": 11.0, "asymmetry": 0.3}}}, "ground_state": {"method": "r²SCAN", "program": "dft", "energy_above_hull_meV_per_atom": 75, "magnetic_order": "antiferromagnetic"}, "notes_on_the_results": {"notes": ["By Löwdin's projections, Co's d orbitals hold 7.89 electrons, and dxy + dx²−y² − (dxz + dyz)/2 − dz² is −0.13, with z along the axis of Vzz. These counts move charge from anions to cations, so they compare only between sites with like neighbours, and to about 0.03 electron. A positive imbalance makes Vzz more positive, but uneven p orbitals, which aren't counted, often outweigh it.", "At Zr1, Zr2, Sn1 and Sn2, a coarser mesh of k-points may change the gradient by up to a quarter, or by 0.04 × 10²¹ V/m² where it is small.", "Where the asymmetry is near 1, Vzz's sign and axis say little.", "The remaining notes are on the crystal's structure and ground state.", "A non-collinear magnetic order, of which none was calculated, is likely to be lower."]}, "run_times": {"this_property": ["r²SCAN single point with electric field gradients, 2 runs (20 atoms, spin-polarised): 67 s (240 k-points) and 2.0 min (480 k-points) on 16 vCPUs (AMD EPYC).", "r²SCAN single point (20 atoms, 256 k-points, spin-polarised): 78 s on 16 vCPUs (AMD EPYC).", "Together these used 71 vCPU-minutes."]}}